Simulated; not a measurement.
{"formula": "Mg2MnTaO6", "space_group": "P1", "property": "relaxed structure and formation energy", "method": {"name": "r²SCAN+U (U = 1.7 eV on Mn)", "program": "dft", "known_error": "On oxides and halides with a U in our tests, it missed measured formation enthalpies by 0.03 eV per atom and volumes by 1% on average. Its competing phases and elements may have used any of our builds. Put on one zero, their energies agreed within 0.13 meV per atom in nine of ten, but about one magnetic run in fifty ended in another state."}, "notes": ["A learned potential took the relaxation's first steps, and DFT finished it. No distortion of lower symmetry was looked for, except any that an order of spins or orbitals brings, so the crystal may be unstable against one.", "The values with spin–orbit coupling rest on a further run, with no atom moved and the spins started along c. All the others leave it out.", "The hull is built from a list of measured and predicted phases of these elements, in the same method. Most of those were relaxed by a learned potential and then loosely by DFT, which in a few left the potential's cell as it was.", "The energies of the metals with a U, and of O₂, F₂ and Cl₂, each have a shift that is fitted to measured formation enthalpies.", "A label such as Mg1 counts that element's sites, in the structure's order.", "The formation energy is relative to hcp Mg, Mn's fitted energy, bcc Ta and O₂'s fitted energy.", "In our tests on oxides, the gap in r²SCAN with a U missed measured ones by 0.5 eV on average, and was about as often too wide as too narrow.", "r²SCAN+U can choose the wrong magnetic order, or give one to a crystal that really has none."], "caution": "Some of these results are doubtful; see the notes after them.", "values": {"formation_energy_eV_per_atom": -2.852, "energy_above_hull_meV_per_atom": 44, "band_gap_eV": 1.14, "gap_is_direct": false, "least_direct_gap_eV": 1.3, "density_g_per_cm3": 5.95, "volume_Å3_per_atom": 10.61, "magnetic_order": "ferromagnetic", "kind_of_order_is_decided_in_this_method": false, "net_moment_μB_per_formula_unit": 4.0, "formation_energy_with_spin_orbit_eV_per_atom": -2.851, "band_gap_with_spin_orbit_eV": 1.14, "dimensions_of_bonding": 3, "is_polar": true, "nearest_neighbours_Å": {"Mn–O": 1.9, "Ta–O": 1.91, "Mg–O": 2.0}, "neighbours": {"Mg1 and Mg2": "6 O at 2.00 to 2.32 Å [MgO₆ octahedron, uneven bonds, angles 72 to 109°]", "Mn": "6 O at 1.90 to 2.34 Å [MnO₆ octahedron, uneven bonds, angles 80 to 102°]", "Ta": "6 O at 1.91 to 2.10 Å [TaO₆ octahedron, angles 79 to 100°]", "O1, O2 and O3": "1 Ta at 1.94 to 2.10 Å, 1 Mn at 1.91 to 2.01 Å and 2 Mg at 2.04 to 2.30 Å", "O4": "1 Mn at 1.90 Å, 2 Mg at 2.03 and 2.32 Å and 1 Ta at 2.06 Å", "O5 and O6": "1 Ta at 1.91 to 2.01 Å, 2 Mg at 2.00 to 2.13 Å and 1 Mn at 2.15 to 2.34 Å"}, "shortest_distances_of_other_pairs_Å": {"Mg–Ta": 2.89, "Mg–Mn": 2.93, "Mg–Mg": 3.65, "Mn–Ta": 3.69}, "lowest_mixture_of_other_formulas": [{"formula": "Mg4Ta2O9", "space_group": "P-3c1", "share_of_atoms": 0.5, "formation_energy_eV_per_atom": -3.187, "structure_is_from": "the Materials Project"}, {"formula": "MgMn2O4", "space_group": "I4_1/amd", "share_of_atoms": 0.35, "formation_energy_eV_per_atom": -2.335, "structure_is_from": "the Materials Project"}, {"formula": "MgTa2O6", "space_group": "Pbcn", "share_of_atoms": 0.15, "formation_energy_eV_per_atom": -3.239, "structure_is_by_analogy": true}], "energy_above_that_mixture_meV_per_atom": 44}, "structure": {"cell": {"a": 5.047, "b": 5.168, "c": 5.405, "alpha": 62.71, "beta": 89.7, "gamma": 61.67}, "sites": [["Mg", "1a", 0, 0, 0], ["Mg", "1a", 0.4957, 0.9979, 0.507], ["Mn", "1a", 0.2809, 0.429, 0.8741], ["Ta", "1a", 0.7842, 0.4231, 0.3769], ["O", "1a", 0.073, 0.2521, 0.1678], ["O", "1a", 0.1808, 0.2471, 0.6768], ["O", "1a", 0.4099, 0.5234, 0.1594], ["O", "1a", 0.5608, 0.526, 0.669], ["O", "1a", 0.7065, 0.8772, 0.2028], ["O", "1a", 0.8854, 0.9477, 0.6644]], "relaxed_in": "r²SCAN+U (U = 1.7 eV on Mn)", "before_relaxation": {"source": "a calculated one from the Alexandria database", "space_group": "P1", "cell": {"a": 5.11, "b": 5.229, "c": 5.471, "alpha": 62.73, "beta": 89.69, "gamma": 61.59}, "sites": [["Mg", "1a", 0, 0, 0], ["Mg", "1a", 0.4962, 0.9982, 0.5071], ["Mn", "1a", 0.281, 0.4294, 0.874], ["Ta", "1a", 0.7842, 0.4232, 0.3772], ["O", "1a", 0.0715, 0.2532, 0.1676], ["O", "1a", 0.1798, 0.2467, 0.6757], ["O", "1a", 0.4107, 0.5238, 0.16], ["O", "1a", 0.562, 0.5271, 0.6674], ["O", "1a", 0.7055, 0.8775, 0.201], ["O", "1a", 0.886, 0.9488, 0.6627]]}}, "notes_on_the_results": {"notes": ["Another state ties with parallel spins, which are shown by convention.", "Through its 6 O, Mg1 shares a face with 1 Ta, edges with 3 Mn, and corners with 6 Mg (Mg–O–Mg 122 to 131°) and 3 Ta. Through its 6 O, Mg2 shares a face with 1 Mn, edges with 3 Ta, and corners with 6 Mg (Mg–O–Mg 122 to 131°) and 3 Mn. Through its 6 O, Mn shares a face with 1 Mg, edges with 3 Mg, and corners with 3 Mg and 6 Ta. Through its 6 O, Ta shares a face with 1 Mg, edges with 3 Mg, and corners with 3 Mg and 6 Mn.", "The MgTa₂O₆ in the mixture lies 6 meV per atom below a measured form, which is in space group P4_2/mnm (COD 2002433).", "Another structure of this formula, one from the Materials Project in space group P2_1/m, lies 59 meV per atom above the crystal.", "The magnetic order is undecided, since the lowest states are too close to rank with confidence.", "The gap depends on the order: in r²SCAN+U and on the same k-points, another state, with opposed spins and no net moment, has a gap that is 0.42 eV wider.", "Occupations of the d shells' natural orbitals, out of 1 for each spin, with U = 1.7 eV on Mn: Mn, majority 1.00 × 2, 0.99, 0.98, 0.45 and minority 0.24, 0.14, 0.08, 0.07, 0.06.", "The electrons with a U may settle in several states, and this is the lowest that a search found in this cell.", "The band gap is indirect, from the zone-boundary point k = (0, 0, 0.5) to the zone-boundary point k = (0, 0.5, 0). Both edges of the gap belong to the majority spin. The least direct gap within one spin lies at the zone-boundary point k = (0, 0.5, 0). Here k is in the reciprocal axes of the conventional cell."]}, "run_times": {"relaxation_and_ground_state": ["The learned potential PET-OMat, first guess at the structure, which DFT may not use (10 atoms): 37 s on 4 vCPUs (Intel Xeon).", "r²SCAN+U single point, 10 runs (10 atoms, spin-polarised): from 9 s (48 k-points, light settings) to 22 s (100 k-points) on 4 vCPUs (AMD EPYC), summing to 2.8 min.", "r²SCAN+U single point, 12 runs (spin-polarised): from 9 s (20 atoms, 40 k-points, light settings) to 56 s (20 atoms, 192 k-points) on 16 vCPUs (AMD EPYC), summing to 4.4 min.", "r²SCAN+U search for the lowest filling of the orbitals, 2 runs (10 atoms, 3×3×3 k-mesh, spin-polarised, light settings): 12 to 13 s each on 4 vCPUs (AMD EPYC).", "r²SCAN+U relaxation (10 atoms, 100 k-points, spin-polarised, 7 steps): 15 s on 16 vCPUs (AMD EPYC).", "r²SCAN+U single point with band energies, 2 runs (10 atoms, 384 k-points, spin-polarised): 22 s (bands at 14 k-points) and 45 s (bands at 261 k-points) on 16 vCPUs (AMD EPYC).", "r²SCAN+U single point with band energies (10 atoms, 60 k-points, bands at 20 k-points, spin-polarised): 17 s on 4 vCPUs (AMD EPYC).", "r²SCAN+U+SOC single point with band energies (10 atoms, 60 k-points, bands at 20 k-points): 48 s on 16 vCPUs (AMD EPYC).", "Together these used 2.0 vCPU-hours."]}}